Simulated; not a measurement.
{"formula": "TaF5", "space_group": "Cc", "property": "electric field gradients and quadrupole couplings", "method": {"name": "r²SCAN+rVV10", "program": "dft", "known_error": "In our tests on 74 crystals, 83 quadrupole couplings of various elements lay typically 10% from the measured ones, and within 25% four times in five, though small ones can be far off."}, "notes": ["The gradients are for atoms at rest. Vzz is the tensor's principal value of largest size. A coupling is the size of eQVzz/h, for the isotope's tabulated quadrupole moment Q (Stone, IAEA, INDC(NDS)-0833, 2021). A site's number counts its element's sites in the structure's order.", "Spin–orbit coupling is left out, which can move the gradients at and beside Ta. In our tests it moved some heavy elements' by next to nothing, and Bi's in Bi₂Se₃ by over half.", "The remaining notes are on the crystal's structure and ground state.", "The gap of a halide in r²SCAN+rVV10 is typically 25 to 35% too narrow, by our tests.", "With spin–orbit coupling a gap in r²SCAN+rVV10 is usually too narrow, so it needn't be nearer the real one than the gap without."], "caution": "The crystal's structure or ground state is in some doubt; see the notes after the results.", "values": {"sites": {"Ta": {"Vzz_1e21_V_per_m2": 53.6, "asymmetry": 0.05, "Vzz_axis": "towards a neighbouring F", "isotope": "181Ta", "quadrupole_coupling_size_MHz": 4107, "highest_NQR_line_MHz": 880}, "F1": {"Vzz_1e21_V_per_m2": 9.8, "asymmetry": 0.25}, "F2": {"Vzz_1e21_V_per_m2": 5.52, "asymmetry": 0.52}, "F3": {"Vzz_1e21_V_per_m2": 5.53, "asymmetry": 0.53}, "F4": {"Vzz_1e21_V_per_m2": 5.08, "asymmetry": 0.63}, "F5": {"Vzz_1e21_V_per_m2": 5.28, "asymmetry": 0.65}}}, "structure": {"cell": {"a": 9.406, "b": 4.786, "c": 7.748, "beta": 115.29}, "sites": [["Ta", "4a", 0, 0.024, 0], ["F", "4a", 0.0014, 0.1592, 0.7701], ["F", "4a", 0.0913, 0.3229, 0.5018], ["F", "4a", 0.1956, 0.1468, 0.1812], ["F", "4a", 0.3065, 0.3434, 0.9019], ["F", "4a", 0.4084, 0.1946, 0.5854]], "relaxed_in": "r²SCAN+rVV10", "starting_structure": "a calculated one from the Alexandria database"}, "ground_state": {"method": "r²SCAN+rVV10", "program": "dft", "energy_above_hull_meV_per_atom": 69, "magnetic_order": "none"}, "notes_on_the_results": {"notes": ["Among the atoms of Ta, Vzz lies along 2 different directions.", "By Löwdin's projections, Ta's d orbitals hold 2.52 electrons, and dxy + dx²−y² − (dxz + dyz)/2 − dz² is +0.11, with z along the axis of Vzz. These counts move charge from anions to cations, so they compare only between sites with like neighbours, and to about 0.03 electron. A positive imbalance makes Vzz more positive, but uneven p orbitals, which aren't counted, often outweigh it.", "The remaining notes are on the crystal's structure and ground state.", "The crystal's relaxation moved far from the starting structure.", "The crystal lies 69 meV per atom above another structure of this formula, a measured one (COD 1528377) in space group C2/m."]}, "run_times": {"this_property": ["r²SCAN+rVV10 single point with electric field gradients (12 atoms, 240 k-points): 10 s on 16 vCPUs (Intel Xeon).", "r²SCAN+rVV10 single point (12 atoms, 240 k-points): 16 s on 16 vCPUs (Intel Xeon).", "Together these used 6.9 vCPU-minutes."]}}